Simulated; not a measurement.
{"formula": "YH2", "space_group": "Fm-3m", "property": "relaxed structure and ground state", "method": {"name": "PBE", "program": "dft", "in_general": "The crystal is relaxed with density functional theory in a plane-wave PAW code, using PBE, a GGA functional, with spin. DFT starts from a learned potential's guess (PET-MAD or PET-OMat) where that lies near the starting structure, and from the starting structure too where the guess goes far. A few collinear magnetic orders are tried wherever a moment survives, and the relaxation keeps the starting symmetry unless such an order lowers it. All this is at 0 K, for perfectly ordered crystals, without zero-point energy, spin–orbit coupling, a Hubbard U or long-range dispersion forces."}, "structure": {"cell": {"a": 5.206}, "sites": [["Y", "4a", 0, 0, 0], ["H", "8c", 0.25, 0.25, 0.25]], "relaxed_in": "PBE", "starting_structure": "a measured one from the Crystallography Open Database", "before_relaxation": {"space_group": "Fm-3m", "cell": {"a": 5.199}, "sites": [["Y", "4a", 0, 0, 0], ["H", "8c", 0.25, 0.25, 0.25]]}}, "values": {"volume_Å3_per_atom": 11.76, "density_g_per_cm3": 4.28, "formation_energy_eV_per_atom": -0.712, "band_gap_eV": 0.0, "magnetic_order": "none"}, "measured": ["Measured at an unlisted temperature: a = 5.199 Å (Wyckoff, Crystal Structures, volume 1, 1963; COD 9009050). The relaxed volume is 0.4% larger."], "notes_on_the_results": {"notes": ["Relaxed YH₂: space group Fm-3m, 3 atoms in the primitive cell, 11.76 Å³ per atom, 4.28 g/cm³", "Neighbours: Y has 8 H at 2.25 Å and 12 Y at 3.68 Å [YH₈ cube]. H has 4 Y at 2.25 Å.", "Formation energy: −0.712 eV per atom, from hcp Y (space group P6_3/mmc) and H₂ molecules.", "Magnetism: no moments. No lower state came from starting with parallel spins.", "Band gap (PBE): none, so it is a metal. The density of states at the Fermi level, averaged over about 0.1 eV, is 0.23 per eV per atom."]}, "run_times": {"this_calculation": ["The learned potential PET-MAD, first guess at the structure, which DFT may not use (3 atoms): 15 s on 4 vCPUs (Intel Xeon).", "PBE single point, 4 runs (3 atoms): from 3 s (1,024 k-points, light settings) to 6 s (1,024 k-points, spin-polarised, light settings) on 4 vCPUs, summing to 17 s.", "PBE relaxation, 2 runs (3 atoms): 5 s (1,024 k-points, 4 steps) and 8 s (18×18×18 k-mesh, 5 steps) on 4 vCPUs.", "PBE single point with band energies (3 atoms, 11×11×11 k-mesh, bands at 199 k-points): 5 s on 4 vCPUs (AMD EPYC).", "Together these used 3.3 vCPU-minutes."]}}